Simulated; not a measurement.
{"material": "perovskite SrHfO₃ with 4 Sn for Hf in 8 formula units, with its cations in a quasi-random order, stress-free", "wanted": "its permittivity, soft modes and gap, as a capacitor's dielectric", "series": ["perovskite SrMO₃ with 4 Sn for M in 8 formula units, with its cations in a quasi-random order, stress-free: M changes", "perovskite SrHfO₃ with n times 1 Sn for Hf, with its cations in a quasi-random order, stress-free: the share changes", "perovskite AHfO₃ with 4 Sn for Hf in 8 formula units, with its cations in a quasi-random order, stress-free: A changes"], "method": "Plane-wave PAW DFT in VASP 6.6.1 (a patched build, r10), at 0 K and without spin, in a neutral periodic cell, Sr₈Hf₄Sn₄O₂₄. It has a cutoff of 600 eV, mostly the GW potentials, a correction for Pulay stress, and 8 k-points, moved a quarter of a step off Γ. Its cations' order is the one in that cell whose pair correlations are nearest to a random alloy's. The learned potential PET-MAD searched for distortions from 34 shaken starts, and PBEsol relaxed its lowest minimum. As the cell repeats, its added Sn atoms form an endless network of sites under 4 Å apart. Each functional relaxed the atoms and the lattice itself, and went on downhill wherever a vibration at Γ was unstable, alone or with a strain, whose stiffness was taken from the learned potential. So only distortions with this cell's period were tried. Force constants are by central differences: along all 117 directions in PBEsol, and along the soft and polar ones (24 in r²SCAN+rVV10 and 18 in the LDA) in the others, with PBEsol's between the rest. Optical permittivities and Born charges are by perturbation theory, which VASP doesn't have for meta-GGAs. So each permittivity that is labelled r²SCAN+rVV10 has that functional's structure and forces, but PBEsol's optical part and Born charges on that structure. For fields of 1 MV/cm, the atoms are relaxed at fixed strain under the field's forces on their zero-field Born charges, with the symmetry that the field leaves. Gaps are on a finer mesh through Γ. A hybrid's is for the r²SCAN+rVV10 structure, as PBEsol's gap there plus the hybrid's change from it on a coarse mesh. The dielectric-dependent hybrid is PBE0 with its share of exact exchange set to 1 over PBEsol's mean optical permittivity there.", "definitions": "Permittivities are relative and at fixed strain, for one domain with classical ions at 0 K, and have no part from moving walls, hopping defects or carriers. a, b and c are the conventional axes of the ideal perovskite structure, as this cell deforms them. Where it shears them, values along a, b and c are along the three perpendicular directions that lie nearest to them. A mean is a third of the trace. A numerical range is for every force constant being 0.1 eV/Å² stiffer or softer, and a permittivity is given as over a value where a direction that carries a dipole is too flat to resolve. The permittivity between two fields is the change in electric displacement over the change in field, each applied to the relaxed cell. An axis's soft mode is the lowest transverse vibration that gives at least a tenth of the ions' permittivity along it, or else the one that gives most. Where several give about a tenth, a slight change in the forces can change which that is. A negative frequency is an imaginary one. A polar distortion is one that allows a polarisation which the ions on their ideal sites wouldn't, and may be only a dopant's off-centring. Shifts are from the nearest ideal sites, less the anions' mean shift. Their polarisation has no part from the electrons, and includes that of the atoms that move around a dopant or vacancy, which isn't ferroelectricity. Space groups hold within 0.012 Å, and coordinations are Hoppe's effective ones. A cell's framework is the bonds of the cations on Hf's sites, up to 1.3 times each one's mean length. The cell counts as its phase while it keeps most of the ideal framework's bonds, gains few others, and keeps roughly its shape, so it may be tilted, distorted, or rebuilt around a dopant.", "known_errors": ["Against measurements, where the first method is judged by marks that were set beforehand. In these checks alone, a cell with any polar distortion counts as having a 1/ε of 0, since none of the measured crystals is ferroelectric.", "1/ε of zirconates, hafnates, scandates and like perovskites at room temperature, in r²SCAN+rVV10, PBEsol and the LDA: 22 values are off by a mean 10%, 13% and 11%, or with signs −2.5%, −8% and −2.3% (mark 20%). That passes.", "1/ε between undoped oxides or their axes, in r²SCAN+rVV10, PBEsol and the LDA: 20 changes are off by 23%, 24% and 26% of their mean size (mark 50%); the sign is right in 20, 20 and 20 of 20 (mark 80%). That passes. Scored again afterwards, with each polar cell's own permittivity: 20 changes are off by 24%, 26% and 26% of their mean size; the sign is right in 20, 19 and 20 of 20.", "1/ε with doping or alloying, in rutile, perovskites and MgO, where Al in rutile has only a sign, in r²SCAN+rVV10, PBEsol and the LDA: 7 changes are off by 132%, 122% and 136% of their mean size (mark 50%); the sign is right in 8, 5 and 7 of 10 (mark 80%). That misses. Scored again afterwards, with each polar cell's own permittivity: 7 changes are off by 62%, 72% and 63% of their mean size; the sign is right in 8, 6 and 7 of 10.", "The permittivity in a field has no check against measurements for such oxides.", "Undoped oxides' soft modes at room temperature, in r²SCAN+rVV10, PBEsol and the LDA: 11 values are off by a mean 17%, 27% and 15%, or with signs −14%, −27% and −9% (mark 15%). That misses.", "Undoped oxides' lattice constants at room temperature, in r²SCAN+rVV10, PBEsol and the LDA: 12 values are off by a mean 0.2%, 0.3% and 1.2%, or with signs −0.2%, −0.3% and −1.2% (mark 0.5%). That passes.", "Undoped oxides' optical permittivity, which for the first method is PBEsol's on its structure, in r²SCAN+rVV10, PBEsol and the LDA: 7 values are off by a mean 15%, 16% and 15%, or with signs 15%, 16% and 15% (mark 10%). That misses.", "Undoped oxides' gaps, mostly optical ones, in HSE06, the dielectric-dependent hybrid, r²SCAN+rVV10, PBEsol and the LDA: 18 values are off by a mean 8%, 6%, 29%, 42% and 40%, or with signs −2.6%, 3.0%, −29%, −42% and −40% (mark 10%); 11 changes are off by 38%, 20%, 38%, 48% and 43% of their mean size (mark 50%); the sign is right in 10, 11, 10, 9 and 10 of 11 (mark 80%). That passes.", "A ferroelectric cell's permittivity is that of one frozen domain. So a dopant or strain that makes it more polar can lower it here, and yet raise it at room temperature, by bringing the Curie point nearer. No such permittivity has a check against measurements.", "A finer k-mesh moved a soft mode's force constant by up to 0.1 eV/Å² in rutile, anatase and SrTiO₃, which is about 3% of a permittivity of 100, and 30% of one of 1,000. Equivalent axes can differ by as much. Four cases were repeated whole on finer meshes, which moved their gaps by under 1%.", "In the first 63 repeats in Quantum ESPRESSO, with other potentials, PBEsol's 1/ε differed by a median 3%. Soft crystals differed more: KTaO₃'s permittivity was about 330 here and 2,500 there, and BaO's 109 and 75.", "A doped cell is one arrangement, and not an average over them. So the arrangement, and the cell's shape, can decide the sign of a change, and of a trend with the share.", "The learned potential slightly favours polar forms. Of the first 135 cells that were searched again from another seed, two ended lower, by 1 and 4 meV per formula unit. "], "static_permittivity_along_a_b_c": {"r²SCAN+rVV10": [20.2, 20.7, 20.5], "PBEsol": [21.3, 22.6, 21.7], "LDA": [19.9, 21.2, 20.3]}, "mean_static_permittivity": {"r²SCAN+rVV10": 20.4, "PBEsol": 21.9, "LDA": 20.5}, "principal_static_permittivities": {"r²SCAN+rVV10": [18.8, 20.3, 22.2], "PBEsol": [20.2, 22.0, 23.4], "LDA": [19.0, 20.4, 22.0]}, "optical_permittivity_along_a_b_c": {"PBEsol on the r²SCAN+rVV10 structure": [4.36, 4.34, 4.36], "PBEsol": [4.38, 4.35, 4.38], "LDA": [4.35, 4.32, 4.35]}, "along b (the most polarisable axis in PBEsol)": {"static_permittivity's_numerical_range": {"r²SCAN+rVV10": [20.3, 21.1], "PBEsol": [22.1, 23.1], "LDA": [20.8, 21.7]}, "permittivity_between_fields_of_±1_MV_per_cm": {"r²SCAN+rVV10": 20.5, "PBEsol": 22.5, "LDA": 21.1}, "polarisation_gained_in_each_field_uC_per_cm2": {"r²SCAN+rVV10": [1.73, 1.73], "PBEsol": [1.9, 1.9], "LDA": [1.78, 1.78]}, "energy_stored_in_each_field_J_per_cm3": {"r²SCAN+rVV10": [0.86, 0.86], "PBEsol": [0.94, 0.94], "LDA": [0.89, 0.89]}}, "soft_mode_along_a_b_c_per_cm": {"r²SCAN+rVV10": [268, 142, 268], "PBEsol": [220, 131, 139], "LDA": [226, 140, 147]}, "its_share_of_the_ions'_permittivity": {"r²SCAN+rVV10": [0.14, 0.13, 0.11], "PBEsol": [0.18, 0.15, 0.14], "LDA": [0.19, 0.18, 0.14]}, "the_cell's_lowest_and_highest_optical_vibration_per_cm": {"PBEsol": [69, 799]}, "gap_eV": {"r²SCAN+rVV10": 4.01, "PBEsol": 3.22, "LDA": 3.48, "HSE06": 5.02, "dielectric-dependent hybrid": 5.58}, "dielectric-dependent_hybrid's_share_of_exact_exchange": 0.23, "space_group": {"r²SCAN+rVV10": "P-1", "PBEsol": "P-1", "LDA": "P-1"}, "a_b_c_A": {"r²SCAN+rVV10": [4.059, 4.053, 4.058], "PBEsol": [4.061, 4.052, 4.059], "LDA": [4.025, 4.016, 4.023]}, "angles_deg": {"r²SCAN+rVV10": [90.1, 90.1, 89.9], "PBEsol": [90.1, 90.3, 89.9], "LDA": [90.1, 90.4, 89.9]}, "volume_per_formula_unit_A3": {"r²SCAN+rVV10": 66.76, "PBEsol": 66.79, "LDA": 65.03}, "mean_polar_shift_of_Hf_along_a_b_c_A": {"r²SCAN+rVV10": [0.0, 0.0, 0.0], "PBEsol": [0.0, 0.0, 0.0], "LDA": [0.0, 0.0, 0.0]}, "mean_angle_at_the_anions_that_join_octahedra_deg": {"r²SCAN+rVV10": 158.3, "PBEsol": 156.8, "LDA": 156.2}, "what_explains_them_in_r²SCAN+rVV10": {"by_element": {"Sr": {"mean_bond_A": 2.689, "shortest_bond_A": 2.517, "coordination": 8.4, "largest_shift_A": 0.16, "mean_PBEsol_born_charge_along_a_b_c_e": [2.54, 2.49, 2.54]}, "Hf": {"mean_bond_A": 2.07, "shortest_bond_A": 2.064, "coordination": 6.0, "largest_shift_A": 0.0, "mean_PBEsol_born_charge_along_a_b_c_e": [5.55, 5.58, 5.6]}, "Sn": {"mean_bond_A": 2.06, "shortest_bond_A": 2.049, "coordination": 6.0, "largest_shift_A": 0.0, "mean_PBEsol_born_charge_along_a_b_c_e": [4.4, 4.4, 4.38]}, "O": {"largest_shift_A": 0.41, "mean_PBEsol_born_charge_along_a_b_c_e": [-2.5, -2.49, -2.51]}}, "framework's_bonds": {"ideal": 48, "lost": 0, "new": 0}, "valence_edge": {"over_the_mean_potential_at_the_oxygen_cores_eV": 121.67, "elements'_shares": {"O": 0.95}}, "conduction_edge": {"over_the_mean_potential_at_the_oxygen_cores_eV": 125.69, "elements'_shares": {"O": 0.39, "Sn": 0.33, "Hf": 0.23, "Sr": 0.06}}}, "changes": {"from": "perovskite SrHfO₃, stress-free", "1000 over the mean static permittivity": {"r²SCAN+rVV10": 12.5, "PBEsol": 12.4, "LDA": 12.9, "methods_agree_on_the_sign": "yes"}, "the permittivity between fields of ±1 MV/cm along the most polarisable axis": {"r²SCAN+rVV10": -7.6, "PBEsol": -8.9, "LDA": -8.1, "methods_agree_on_the_sign": "yes"}, "the gap, in eV": {"r²SCAN+rVV10": -0.77, "PBEsol": -0.96, "LDA": -0.66, "HSE06": -0.84, "dielectric-dependent hybrid": -0.81, "methods_agree_on_the_sign": "yes"}}, "r²SCAN+rVV10_structure": {"cell_A": [[8.118, 0.004, -0.01], [0.004, 8.106, -0.004], [-0.01, -0.004, 8.116]], "fractional_positions": {"Sr": "0.0079 0.9998 0.9848; 0.0138 0.9977 0.4892; 0.9893 0.5021 0.0161; 0.9836 0.5001 0.5108; 0.5164 0.9999 0.9892; 0.5107 0.9979 0.4839; 0.4862 0.5023 0.0108; 0.4921 0.5002 0.5152", "Hf": "0.2500 0.2500 0.2500; 0.2500 0.2500 0.7500; 0.2500 0.7500 0.7500; 0.7500 0.2500 0.2500", "Sn": "0.2500 0.7500 0.2500; 0.7500 0.2500 0.7500; 0.7500 0.7500 0.2500; 0.7500 0.7500 0.7500", "O": "0.2167 0.2875 0.0000; 0.9998 0.2836 0.2838; 0.2097 0.9987 0.2209; 0.2833 0.2125 0.5000; 0.9987 0.2150 0.7163; 0.2753 0.9998 0.7925; 0.2218 0.7120 0.0009; 0.9997 0.7123 0.2819; 0.2903 0.5013 0.2791; 0.2782 0.7880 0.4991; 0.9985 0.7848 0.7213; 0.2247 0.5002 0.7075; 0.7838 0.2186 0.9990; 0.5002 0.2164 0.2162; 0.7776 0.9986 0.2861; 0.7162 0.2814 0.5010; 0.5013 0.2850 0.7837; 0.7077 0.9995 0.7239; 0.7819 0.7847 0.0002; 0.5003 0.7877 0.2181; 0.7224 0.5014 0.2139; 0.7181 0.7153 0.4998; 0.5015 0.7152 0.7787; 0.7923 0.5005 0.7761"}}, "run_times": ["a search with the learned potential PET-MAD, 3 runs (20 to 40 atoms): 61 to 74 s each on 16 vCPUs (AMD EPYC, Intel Xeon).", "PBEsol relaxation in VASP, 2 runs (40 atoms): 344 to 448 s each on 32 vCPUs (AMD EPYC).", "PBEsol forces on displaced atoms in VASP, 8 runs (40 atoms): 1,202 to 3,285 s each on 32 vCPUs (AMD EPYC, Intel Xeon).", "r²SCAN+rVV10 relaxation in VASP (40 atoms): 1,051 s on 32 vCPUs (Intel Xeon).", "PBEsol permittivity and Born charges by perturbation theory in VASP, 2 runs (40 atoms): 4,198 to 5,976 s each on 32 vCPUs (Intel Xeon).", "r²SCAN+rVV10 forces on displaced atoms in VASP, 9 runs (40 atoms): 839 to 1,321 s each on 32 vCPUs (AMD EPYC, Intel Xeon).", "r²SCAN+rVV10 relaxation under constant forces in VASP (40 atoms): 1,106 s on 32 vCPUs (Intel Xeon).", "r²SCAN+rVV10 levels on a fine mesh in VASP (40 atoms): 910 s on 32 vCPUs (AMD EPYC).", "PBEsol relaxation under constant forces in VASP (40 atoms): 239 s on 32 vCPUs (Intel Xeon).", "PBEsol levels on a fine mesh in VASP, 2 runs (40 atoms): 708 to 950 s each on 32 vCPUs (AMD EPYC).", "LDA relaxation in VASP (40 atoms): 497 s on 32 vCPUs (AMD EPYC).", "LDA forces on displaced atoms in VASP, 3 runs (40 atoms): 328 to 1,376 s each on 32 vCPUs (AMD EPYC, Intel Xeon).", "LDA permittivity and Born charges by perturbation theory in VASP (40 atoms): 1,579 s on 32 vCPUs (AMD EPYC).", "LDA relaxation under constant forces in VASP (40 atoms): 387 s on 32 vCPUs (AMD EPYC).", "LDA levels on a fine mesh in VASP (40 atoms): 885 s on 32 vCPUs (AMD EPYC).", "HSE06 single point in VASP, 3 runs (20 to 40 atoms): 683 to 1,710 s each on 32 vCPUs (AMD EPYC, Intel Xeon).", "dielectric-dependent hybrid single point in VASP (40 atoms): 1,516 s on 32 vCPUs (Intel Xeon).", "PBEsol relaxation in VASP, 4 runs (20 atoms): 121 to 254 s each on 16 vCPUs (AMD EPYC, Intel Xeon).", "PBEsol forces on displaced atoms in VASP, 4 runs (20 atoms): 451 to 1,072 s each on 16 vCPUs (AMD EPYC, Intel Xeon).", "r²SCAN+rVV10 relaxation in VASP, 2 runs (20 atoms): 648 to 967 s each on 16 vCPUs (AMD EPYC).", "PBEsol permittivity and Born charges by perturbation theory in VASP, 2 runs (20 atoms): 544 to 2,349 s each on 16 vCPUs (AMD EPYC).", "r²SCAN+rVV10 forces on displaced atoms in VASP, 5 runs (20 atoms): 690 to 982 s each on 16 vCPUs (AMD EPYC).", "LDA relaxation in VASP, 2 runs (20 atoms): 261 to 301 s each on 16 vCPUs (AMD EPYC).", "LDA forces on displaced atoms in VASP, 5 runs (20 atoms): 120 to 669 s each on 16 vCPUs (AMD EPYC).", "PBEsol levels on a fine mesh in VASP, 2 runs (20 atoms): 229 to 277 s each on 16 vCPUs (AMD EPYC)."]}